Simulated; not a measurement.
{"formula": "BiN2F3", "space_group": "P2_1/m", "property": "refractive index and optical absorption", "method": {"name": "r²SCAN with spin–orbit coupling, by independent particles, with the shift that would give HSE06's gap without the coupling, and without excitons, local fields or phonons", "program": "dft", "known_error": "In our tests it missed 15 measured gaps of compounds of Tl, Pb or Bi by 0.4 eV on average, mostly too low, and eight refractive indices were 4% too high."}, "notes": ["Each transition is smeared by 0.1 eV, which limits how well an onset is placed.", "Local fields would lower the index and the absorption most for light polarised perpendicular to its layers. In our tests on four layered semiconductors, that index less the one within the layers was 0.2 to 0.6 too high, so a large birefringence may be half the real one, and a small one many times too small or of the wrong sign.", "The remaining notes are on the crystal's structure and ground state.", "Without spin–orbit coupling, the gap in r²SCAN+rVV10 of a compound of Pb, Bi or Po can be far wider than the real one, as it is in PbTe and Bi₂Te₃.", "With spin–orbit coupling a gap in r²SCAN+rVV10 is usually too narrow, so it needn't be nearer the real one than the gap without."], "caution": "The crystal's structure or ground state is in some doubt; see the notes after the results.", "values": {"refractive_index_at_long_wavelengths": 1.61, "electronic_permittivity": 2.58, "refractive_index_at_589_nm": 1.63, "refractive_index_at_589_nm_by_polarisation": {"at 21° from c": 1.56, "along b": 1.61, "at 17° from a": 1.72}, "birefringence_at_long_wavelengths": 0.147, "birefringence_at_589_nm": 0.158, "abbe_number": 38, "onset_of_direct_absorption_at_1_per_μm_eV": 5.76, "onset_above_band_gap_eV": 0.07, "onset_of_direct_absorption_at_10_per_μm_eV": 5.76, "direct_absorption_at_589_nm_per_μm": 0, "efficiency_of_an_ideal_solar_cell_0.5_μm_thick_by_direct_absorption_percent": 0.0}, "structure": {"cell": {"a": 4.421, "b": 7.145, "c": 6.659, "beta": 86.03}, "sites": [["Bi", "2e", -0.0869, 0.25, 0.0629], ["N", "2e", 0.257, 0.25, 0.4631], ["N", "2e", 0.4801, 0.25, 0.5246], ["F", "2e", 0.399, 0.25, -0.0042], ["F", "4f", -0.0654, 0.0556, 0.8206]], "relaxed_in": "r²SCAN+rVV10", "starting_structure": "a calculated one from the Alexandria database"}, "ground_state": {"method": "r²SCAN+rVV10", "program": "dft", "energy_above_hull_meV_per_atom": 102, "magnetic_order": "none"}, "notes_on_the_results": {"notes": ["Every transition is moved up by 0.95 eV, which without the coupling would make the least direct gap 6.39 eV, as in HSE06. The coupling narrows r²SCAN's least direct gap by 0.63 eV, to 4.81 eV, which the shift makes 5.76 eV. It narrows r²SCAN's band gap by 0.62 eV, and the same change turns the 6.31 eV in HSE06 into 5.69 eV.", "All polarisations reach 1 per μm together, at 5.76 eV.", "Up to 13 eV, the mean ε₂, smoothed, has 5 peaks, of which the lowest in energy and the most prominent are 1.7 at 6.0 eV, 2.1 at 7.2 eV, 2.6 at 8.4 eV and 4.1 at 11.3 eV.", "Without the coupling, by the same functional and shift, absorption would reach 1 per μm at 6.39 eV, which is 0.08 eV above its band gap of 6.31 eV; the spread between polarisations would be 0.24 eV; the index at 589 nm would be 1.61; the Abbe number would be 44.9; a film's efficiency would be 0.0%.", "The remaining notes are on the crystal's structure and ground state.", "The crystal's relaxation moved far from the starting structure."]}, "run_times": {"this_property": ["r²SCAN single point, 2 runs (12 atoms): 8 s (48 k-points) and 14 s (200 k-points) on 4 vCPUs (AMD EPYC).", "r²SCAN single point with band energies (12 atoms, 48 k-points, bands at 120 k-points): 10 s on 16 vCPUs (AMD EPYC).", "r²SCAN single point with band energies, 2 runs (12 atoms, 48 k-points): 9 s (bands at 27 k-points) and 9 s (bands at 15 k-points) on 4 vCPUs (AMD EPYC).", "HSE06 single point with band energies (12 atoms, 24 k-points, bands at 6 k-points): 14 s on 16 vCPUs (AMD EPYC).", "r²SCAN+SOC single point with band energies (12 atoms, 48 k-points, with a search for the band edges over many further k-points): 12 s on 16 vCPUs (AMD EPYC).", "r²SCAN+SOC single point with independent-particle optics (12 atoms, 72 k-points, 1,944-point k-mesh for the optics, 86 empty bands): 34 min on 16 vCPUs (AMD EPYC).", "r²SCAN single point with independent-particle optics (12 atoms, 72 k-points, 1,944-point k-mesh for the optics, 43 empty bands): 2.0 min on 16 vCPUs (AMD EPYC).", "r²SCAN single point with independent-particle optics (12 atoms, 84 k-points, 43 empty bands): 4.7 min on 4 vCPUs (AMD EPYC).", "Together these used 10 vCPU-hours."]}}